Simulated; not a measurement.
{"step": "Mo(PhMe)2* → Mo(PhMe)* + PhMe*", "covered_by": "O*, 16 in the cell, or 9.1 a nm²", "abbreviations": {"PhMe": "toluene, C7H8"}, "face": "Mo(110)", "about": "Part of a network of reactions for the thermal atomic layer deposition of Mo on itself. The slab was cut from the crystal at rev-vdW-DF2's lattice (a = 3.149 Å), and is 6.7 Å thick, with its lowest 50% of atoms held. In rev-vdW-DF2's tests of this slab with Cl, CO and an adatom, a finer k-mesh than the energies' moved an energy of adsorption by up to 0.03 eV (1.5%), a wider cell (where the site was the same) by 0.02 eV (0.8%), and more held layers by 0.02 eV (0.9%), where the percentages are of those energies' mean size. ", "method": "Plane-wave PAW DFT in our DFT code. rev-vdW-DF2 made the structures and vibrations, from starts that learned potentials proposed, and r²SCAN+rVV10, optB88-vdW and RPBE are single points on those structures. optB88-vdW is close kin to rev-vdW-DF2, so their agreement shows little. RPBE has no dispersion, so it binds large fragments too weakly, to the slab and to each other. A star marks what is adsorbed. Energies are electronic, with no zero-point energy unless they say so. PET-MAD ran with D3 dispersion. The slab is Mo100, with its lowest 50 atoms held, in a cell of 1.75 nm² by 27.5 Å, with a dipole correction. Its k-mesh is 2×2 shifted for structures and 3×3 for energies, which are extrapolated from a Gaussian smearing of 0.2 eV. Each energy had a search for lower electronic states. rev-vdW-DF2's also tested for a magnet, and the other methods have spin only where it found one. In a bond or a structure the slab's atoms are marked (s) and the layer's (l), and z is from the slab's highest atom under the layer alone. Atoms count as bonded within 1.22 times the sum of their covalent radii plus 0.1 Å, and hollows of different stacking aren't told apart. Wavenumbers are with the slab held still, so by the reduced mass the stretch of a bond to one of its atoms is too low, by up to about half where that atom is much the lighter. The layer is held still too, so the stretch of a heavy atom's bond to one of its light atoms can be several times too low. The layer's copies are spectators, and whatever the equation names is added to them. Every structure has that same count, which stay whole on the slab but are arranged anew, and its energy is taken against the layer alone, as its own search arranged it, which needn't be the lowest way. What is added can squeeze the spectators into the rest of a small cell, which can cost more than on a wide face at this coverage. Only a metal atom that is added, bare or in a complex, may bond to spectators, and not if one of its ligands is their like. Any other bond to one counts as another species, and so as another step. Whether such a layer would form, or last at a process's temperature, isn't tested here. Each reactant and product is at its lowest found, in a cell of its own with the whole layer. But Mo(PhMe)2* was sought by landing the free molecule, so a lower form may lie behind a barrier. A path may pass through such a form, and the values still count from the given one.", "the_layer_alone_in_rev-vdW-DF2": {"copies_by_their_bonds": {"O to 3 Mo": 15, "O to 4 Mo": 1}}, "search": "The learned potential PET-MAD began 64 scans, and refined the lowest. DFT tried 4 of its lowest paths, and a lower one may exist. Moves between sites, of the spectators too, are taken to be faster than the step.", "known_errors": ["Against 15 barriers of small molecules on Ru, Rh, Ir and NiAl, derived from measurements (three are those of functionals that match molecular beams, one of them RPBE), the mean absolute error was 0.41 eV (46% of the mean size) in rev-vdW-DF2, 0.50 (55%) in r²SCAN+rVV10, 0.35 (39%) in optB88-vdW and 0.16 (18%) in RPBE. On average rev-vdW-DF2 put the 7 from the gas 0.56 eV (77%) too low, the 5 splittings on the surface 0.29 eV (31%) too low and the 3 recombinations 0.28 eV (22%) too high. In rev-vdW-DF2, 29 differences between them of over 0.2 eV (0.87 on average) were 58% off, and 86% had the right sign. So rev-vdW-DF2 missed our pass mark (0.2 eV and 25%, with differences under 50% off and 85% right in sign). RPBE met it. Trends between faces are barely tested. No measured case had a halogen, a precursor or a large ligand, or was on Mo or a silicide.", "In all 26 whole reactions that were checked against tabulated enthalpies (of metal halides, carbonyls and RuO₄), all four methods put the way from the gaseous precursor to the film too far uphill, by a mean 1.6 to 1.9 eV a molecule (47% to 57% of the mean size). Their spread doesn't show this error, and how it's shared among the steps is unknown.", "That check is of clean faces. Among spectators only two values were checked, water's binding among O on Ru and CO's barrier to burning among O on Rh (with 0.44 of a layer, against the measured 0.5), and the mean absolute error was 0.18 eV (20% of the mean size) in rev-vdW-DF2, 0.33 (37%) in r²SCAN+rVV10, 0.18 (21%) in optB88-vdW and 0.27 (30%) in RPBE. These are too few for a pass.", "A lower arrangement may exist. A fragment that is no step's reactant has seldom had such a start.", "It found one for 1 of the 2 that had none.", "In 14 random cases with no spin in the narrower cells, VASP's r²SCAN+rVV10 gave the saddles' heights over their two ends within 0.008 eV of this program's on average (1.0% of their mean size), and 0.04 eV at worst."], "outcome": "On the lowest proposed path DFT couldn't converge this step's saddle, so the barrier is only an estimate, which may be too high or too low. The top is no stationary point: DFT relaxed it with its reacting coordinates held where PET-MAD's path was highest, and with springs on any other bond within the adsorbate that was about to part. Its distances from the slab were held too, as a first relaxation slid away from that point or was otherwise unsound. ", "in_rev-vdW-DF2": {"apart": {"Mo(PhMe)2*": "no bond to the slab", "Mo(PhMe)*": "Mo to 4 Mo; Mo to a spectator's O (×2)"}, "at_the_top": {"bonds_to_the_slab_Å": {"C6–Mo(s)": [2.29], "C7–Mo(s)": [2.5], "C9–Mo(s)": [2.3], "C11–Mo(s)": [2.46, 2.51], "C13–Mo(s)": [2.35], "C15–Mo(s)": [2.39, 2.42]}, "own_bonds_Å": {"Mo1–C6": 2.56, "C2–C6": 1.52, "C6–C7": 1.44, "C7–C9": 1.45, "C9–C11": 1.45, "Mo1–C13": 2.16, "C11–C13": 1.47, "Mo1–C15": 2.31, "C6–C15": 1.48, "C13–C15": 1.49, "Mo1–C21": 2.23, "C17–C21": 1.5, "Mo1–C22": 2.21, "C21–C22": 1.43, "Mo1–C24": 2.23, "C22–C24": 1.43, "Mo1–C26": 2.27, "C24–C26": 1.43, "Mo1–C28": 2.31, "C26–C28": 1.42, "Mo1–C30": 2.21, "C21–C30": 1.44, "C28–C30": 1.43}, "bader_charge_e": -0.31, "bader_charges_e": {"Mo1": 1.16, "C2": 0.01, "C6": -0.23, "C7": -0.21, "C9": -0.19, "C11": -0.23, "C13": -0.36, "C15": -0.37, "C17": 0.02, "C21": -0.1, "C22": -0.13, "C24": -0.14, "C26": -0.14, "C28": -0.12, "C30": -0.15}, "work_function_eV": {"the_layer_alone": 5.62, "with_it": 4.3}, "moment_of_the_cell_μB": 0.97, "to_the_nearest_spectators_Å": ["H14–O(l) 2.23", "H14–O(l) 2.27", "H5–O(l) 2.31"]}}, "notes": ["Mo(PhMe)2* is bound differently on the clean face (C to 1 Mo (×3); C to 3 Mo; C to 2 Mo), so the two faces' values are of unlike states.", "Mo(PhMe)* is bound differently on the clean face (Mo to 4 Mo; C to 1 Mo (×4); C to 2 Mo (×2)), so the two faces' values are of unlike states.", "The clean face's top is no saddle."], "doubts": ["The barrier to getting through the layer from the gas has no estimate here, and may be what limits this step.", "Some of these results are doubtful; see the notes after them."], "notes_on_the_results": {"doubts": ["Mo(PhMe)2* has no bond to the surface, but a Bader charge of +0.68 e in rev-vdW-DF2. The energy of such a transfer of charge depends on the cell's area, and these functionals tend to overstate it.", "Mo(PhMe)* on the clean face has a ring that lies on the slab, and holds its Mo by only one carbon, so it's well on the way to splitting."]}, "run_times": ["a search for a fragment's layers with the learned potential PET-MAD (137 atoms): 3,365 s on 16 vCPUs (AMD EPYC).", "anneals by molecular dynamics, and relaxations with a learned potential, and not DFT (116 atoms): 121 s on one shared H100.", "relaxations with a learned potential, and not DFT (116 atoms): 2 s on one shared H100.", "rev-vdW-DF2 relaxation of a slab in our DFT code, 4 runs (116 atoms): 97 to 156 s each on 16 vCPUs (AMD EPYC).", "rev-vdW-DF2 single point on a slab in our DFT code, with a search for lower electronic states, 2 runs (116 atoms): 69 to 389 s each on 16 vCPUs (AMD EPYC).", "a search for a fragment's poses with the learned potential PET-MAD (131 atoms): 1,387 s on 16 vCPUs (AMD EPYC).", "a search for a step's saddles with the learned potential PET-MAD, 2 runs (131 to 147 atoms): 4,940 to 6,162 s each on 16 vCPUs (AMD EPYC, Intel Xeon).", "a search for a fragment's poses among spectators with the learned potential PET-MAD (147 atoms): 505 s on 16 vCPUs (Intel Xeon).", "rev-vdW-DF2 search for a saddle and its ends in our DFT code, with the learned potential PET-MAD choosing the steps (147 atoms): 31,372 s on 16 vCPUs (Intel Xeon).", "a run of our DFT code that needed more memory (116 atoms): 295 s on 16 vCPUs (AMD EPYC).", "rev-vdW-DF2 single point on a slab in our DFT code, with a search for lower electronic states, 2 runs (116 to 147 atoms): 346 to 415 s each on 32 vCPUs (AMD EPYC, Intel Xeon).", "r²SCAN+rVV10 single point on a slab in our DFT code, with a search for lower electronic states (116 atoms): 479 s on 16 vCPUs (AMD EPYC).", "optB88-vdW single point on a slab in our DFT code, with a search for lower electronic states (116 atoms): 127 s on 16 vCPUs (AMD EPYC).", "RPBE single point on a slab in our DFT code, with a search for lower electronic states (116 atoms): 114 s on 16 vCPUs (AMD EPYC).", "rev-vdW-DF2 relaxation of a held top in our DFT code, with the learned potential PET-MAD choosing the steps (147 atoms): 2,079 s on 16 vCPUs (Intel Xeon).", "r²SCAN+rVV10 single point on a slab in our DFT code, with a search for lower electronic states (147 atoms): 458 s on 32 vCPUs (Intel Xeon).", "optB88-vdW single point on a slab in our DFT code, with a search for lower electronic states (147 atoms): 226 s on 32 vCPUs (AMD EPYC).", "RPBE single point on a slab in our DFT code, with a search for lower electronic states (147 atoms): 193 s on 32 vCPUs (AMD EPYC).", "rev-vdW-DF2 force constants of an adsorbate by finite differences in our DFT code, 6 runs (147 atoms): 2,527 to 6,921 s each on 16 vCPUs (AMD EPYC, Intel Xeon)."]}